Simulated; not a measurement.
{"formula": "Rb2NaAl6F21", "space_group": "C2", "property": "point defect", "of": {"defect": "Mg on Al's site", "site": ["Al", "4c", 0.1867, 0.716, 0.307]}, "method": {"name": "r²SCAN supercell at one k-point, searched from several starting structures in PBEsol, corrected for its size, and set against HSE06's band edges", "program": "VASP 6.6.1, with our DFT code for the band edges and the permittivity, and pydefect 0.10.1 for the correction", "known_error": "Twenty-four acceptors' levels were 0.26 eV from measured ones on average, and mostly too deep, and localised holes were up to 0.8 eV too deep; formation energies were 0.5 eV off for Schottky and Frenkel pairs, nearly all in halides, and a like calculation of neutral oxygen vacancies was 0.8 eV off."}, "notes": ["The remaining notes are on the crystal's structure and ground state.", "The gap of a halide in r²SCAN is typically 25 to 35% too narrow, by our tests."], "caution": "Some of these results are doubtful; see the notes after them.", "values": {"host_band_gap_eV": 9.56, "stable_charges": [0, -1], "further_charges_may_be_stable": true, "transition_levels": [{"charges": "0/-1", "above_valence_band_eV": 3.54, "below_conduction_band_eV": 6.03, "kind": "hole localised at the defect"}], "formation_energy_with_fermi_level_at_valence_band_top_eV": {"0": 0.27, "-1": 3.81}, "formation_energy_with_fermi_level_in_mid_gap_eV": -0.98, "growth_for_these_energies": {"favours_the_defect": "most", "chemical_potentials_from_elements_at_0_K_eV": {"Mg": -9.38, "Al": -12.21}, "in_equilibrium_with": ["F₂ gas at 1000 K and 1 bar", "solid AlF₃ from the Materials Project", "solid Rb₂NaAl₃F₁₂ from the Materials Project", "solid Na₅Al₃F₁₄ from the Materials Project", "solid RbMgAlF₆ from the Materials Project"]}, "unpaired_electrons": {"0": 1, "-1": 0}, "capture_of_a_carrier": {"charge_before": 0, "captures": "electron", "zero_phonon_line_eV": 6.03, "relaxation_energy_eV": 1.93, "mean_phonon_energy_meV": 42, "huang_rhys_factor": 46.5, "classical_barrier_to_nonradiative_capture_eV": 2.17, "emission_peak_if_radiative_eV": 4.1, "emission_width_at_300_K_eV": 0.82}}, "structure": {"cell": {"a": 12.044, "b": 6.975, "c": 10.149, "beta": 113.2}, "sites": [["Rb", "4c", 0.1368, 0, 0.9067], ["Na", "2a", 0, 0.4787, 0], ["Al", "4c", 0.0635, 0.4651, 0.6909], ["Al", "4c", 0.1867, 0.2154, 0.31], ["Al", "4c", 0.1867, 0.716, 0.307], ["F", "2b", 0, 0.5127, 0.5], ["F", "4c", 0.0347, 0.6489, 0.2861], ["F", "4c", 0.0526, 0.2839, 0.3397], ["F", "4c", 0.1075, 0.2239, 0.1252], ["F", "4c", 0.1231, 0.4222, 0.8757], ["F", "4c", 0.1402, 0.717, 0.12], ["F", "4c", 0.1454, 0.9647, 0.3118], ["F", "4c", 0.1603, 0.2833, 0.6641], ["F", "4c", 0.1754, 0.6495, 0.712], ["F", "4c", 0.2308, 0.4656, 0.3133], ["F", "4c", 0.2305, 0.7045, 0.4989]], "relaxed_in": "r²SCAN", "starting_structure": "a measured one from the Crystallography Open Database"}, "ground_state": {"method": "r²SCAN", "program": "our DFT code", "energy_above_hull_meV_per_atom": 1, "magnetic_order": "none"}, "notes_on_the_results": {"notes": ["By its imaginary polar vibration the perfect crystal would distort at 0 K, and these numbers are for the undistorted form.", "Charges from +1 to −1 were calculated, in a supercell of 90 atoms whose images lie 10.1 Å apart. There, at one mean-value k-point, away from Γ, VASP relaxed twelve defect structures with PBEsol, and then, with r²SCAN, the best at each charge that the defect held. A relaxation stops, often at its first step in the second functional, once it is predicted to gain under 4 meV more in the first or 8 meV in the second, and that gain is counted. One that runs out of steps may have up to 50 meV left. The size correction (after Kumagai and Oba) uses a static permittivity taken as 4.8 to 11.6 by axis. In our DFT code's perturbation theory with r²SCAN a polar vibration is imaginary, at 26i cm⁻¹, so the crystal has no static permittivity of its own, and that vibration is taken as real and very soft. Of three sites it is on the one that is lowest at a charge of −1, by 0.06 and 0.12 eV in PBEsol. Its other charges were started only there, and on another site its levels may differ.", "Aligned by the mean electrostatic potential, HSE06's valence-band top lies 1.14 eV below r²SCAN's, and its conduction-band bottom 0.19 eV above r²SCAN's, whose gap is 8.24 eV with the supercell's settings. Unless it is said below, a deep level stays put while those edges move, so its depth changes by that edge's shift.", "At the level (0/−1) the hole is localised on a single F (one with 1 Mg, 1 Na and 2 Rb neighbours). Its energy is taken from the orbital that it empties, in the distorted cell with that orbital filled, since r²SCAN would spread it out, and moves with the valence-band top from r²SCAN to HSE06. It isn't known whether the defect can turn positive, since no starting structure put a second hole into the first one's distortion.", "At a charge of −1, it has 6 F at 1.93 to 1.96 Å, where Al had 6 F at 1.75 to 1.82 Å. At a charge of 0 the defect has the localised hole. 96% of its orbital is on one F. The F's bond to Mg, of 1.93 Å, lengthens by 0.33 Å, its bond to Na, of 2.25 Å, lengthens by 0.17 Å, and its 2 bonds to Rb, of 2.77 to 2.97 Å, lengthen by between 0.21 and 0.53 Å. The F moves 0.25 Å relative to those neighbours.", "These energies put the crystal 1 meV per atom above its competing phases of other formulas, which is within the functional's error, so it is taken as level with them, which narrows the chemical potentials' range or fixes them.", "At a charge of 0 the defect can capture an electron from the conduction-band bottom, which frees 6.03 eV. The atoms then move, by 6.1 amu^½ Å in mass-weighted distance, and give 1.93 eV to phonons, so the emission peaks at 4.10 eV. Of that relaxation, 0.68 eV is the correction for the cell's size, mostly for the ions' polarisation beyond it. The motion and its forces are only those within the cell. By the forces that set off that motion, the phonons' mean energy is 42 meV, and so the Huang–Rhys factor is 47. That makes the band 0.67 eV wide at half its height in the cold, and 0.82 eV at 300 K. The two states' parabolas cross 2.2 eV up, which is the classical barrier to capture without light. Any error in HSE06's gap passes into these energies. Stiff modes rule the phonons' mean energy, so the Huang–Rhys factor is a lower bound. In our tests in GaN, this method's emission peaks were 0.15 to 0.9 eV too low.", "At a charge of +1 at least one starting structure didn't settle, or rearranged the whole cell, and is left out.", "By this method a hole also traps itself in the perfect crystal, by 1.97 eV, so no more than the rest of its depth binds it to the defect.", "F₂ is taken as no richer than at 1000 K and 1 bar, and all else is at 0 K. With the Fermi level less than 5.76 eV below the conduction-band bottom its energy is below zero, so it would form until it had pushed the Fermi level back.", "Only the nearest neighbours are listed, so longer bonds may be left out. HSE06 often makes so wide a gap too narrow, by a few tenths of an eV or, in the widest, by over 2 eV, so levels may lie further from one edge or both than is given, and one just inside the true gap may be missed. The edges' error also passes into the formation energies of charged states, and of those with a shallow or localised carrier."]}, "run_times": {"this_property": ["Our DFT code, r²SCAN single point (30 atoms, 24 k-points): 17 s on 4 vCPUs (Intel Xeon).", "Our DFT code, HSE06 single point with band energies (30 atoms, 15 k-points, bands at 1 k-point): 96 s on 16 vCPUs (AMD EPYC).", "Our DFT code, r²SCAN single point with band energies (30 atoms, 63 k-points, bands at 4 k-points): 12 s on 16 vCPUs (AMD EPYC).", "Our DFT code, r²SCAN DFPT Γ-point phonons, permittivity and Born charges with their ground state (30 atoms, 24 k-points, further k-points of its own for the field's response): 72 s on 16 vCPUs (AMD EPYC).", "pydefect, finite-size charge corrections, 20 runs: 2 to 4 s each on 4 vCPUs, summing to 45 s.", "Its runs, timed or not, include those on the perfect crystal, and any on an element, but not those behind its hull of competing phases."]}}